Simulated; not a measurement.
{"material": "amorphous Al₀.₆Sc₀.₄O₁.₅ on 4H-SiC", "family": "amorphous insulators on GaN and silicon carbide", "design": {"channel": "4H-SiC", "host": "Al", "guest": "Sc", "share": 0.4, "nitrogen": 0}, "what": "one periodic stack of amorphous Al₀.₆Sc₀.₄O₁.₅ and 4H-SiC(0001), with two interfaces", "formula": "Al25Sc17C120H24O75Si120", "method": "Quenched from the melt with the learned potential PET-MAD, and partly relaxed in r²SCAN with the channel's inner planes held. The barriers use this stack's line-up, HSE06 edges for the channel, and dielectric-dependent PBE0 edges for the vibrating glass. The channel is two mirrored halves, whose backs are capped with hydrogen and face each other across a gap.", "check_against_measurements": {"summary": "Barriers for holes were compared with 18 photoemission values from three groups, mostly of simple oxides on GaN. A change of insulator within one group's values was 0.63 eV off, against 1.03 eV for predicting no change, but among the metal oxides alone it was hardly better than predicting no change. Barriers for electrons failed the same check (1.6 eV off, no better than no change), and oxynitrides, the interface's own dipole and the other properties are unchecked.", "properties": {"barrier for holes": {"bar": "missed, with an error in a change of 0.63 eV, where 0.5 was allowed and predicting no change gives 1.03", "least_change_taken_as_resolved": "0.65 eV"}}, "failed": {"barrier for electrons": "an error in a change of 1.63 eV, against a bar of 0.50 and 1.60 for predicting no change"}}, "known_limit": "Against 12 measured cases on GaN and SiC, ten of this method's conduction edges were within about 0.8 eV, as often high as low. MgO's was about 3 eV too low, and that of an oxide of Al and Ti 1.5 eV too high. So a change in the barrier for electrons between insulators was no better than predicting none.", "caveats": ["By our own rule, a cell is partly crystallised if its cations' strongest Bragg peak is over half a perfect crystal's. Glassy ones have 0.15 to 0.4 of it, and some lie between.", "The hybrid's gaps of these glasses can miss those of real films by about 2 eV either way. Silica's is 9.9 eV against a measured 8.9 (Afanas'ev and Stesmans, 2000), and MgO's barriers on GaN are 2.3 eV for holes and 0.1 for electrons, against a measured 1.2 and 2.8 (Supardan and colleagues, 2019)."], "against_photoemission": "This very pair wasn't compared. In the check's Al₂O₃ on 4H-SiC, the insulator's conduction edge over the channel's valence edge is 0.82 eV below one group's measured value, and the barrier for holes is 0.71 eV above one group's measured value. This design may miss by another amount.", "quench_ps": 13.8, "partly_crystallised": false, "strongest_bragg_peak_of_the_cations": 0.284, "barriers_ev": {"electrons": 0.33, "holes": 3.048}, "r2scan_gap_at_one_k_point_ev": 2.151, "largest_force_left_ev_angstrom": 0.048, "structure_from_learned_potential": {"lattice_angstrom": [[9.228, 5.328, 0.0], [-9.228, 5.328, 0.0], [0.0, 0.0, 44.793]], "sites_fractional": [["Si", 0.993, 0.4968, 0.6109], ["Si", 0.1619, 0.8318, 0.612], ["Si", 0.9973, 0.9981, 0.613], ["Si", 0.1578, 0.3321, 0.6126], ["Si", 0.3277, 0.6681, 0.6112], ["Si", 0.3261, 0.1626, 0.6118], ["Si", 0.4947, 0.4964, 0.6116], ["Si", 0.6606, 0.8274, 0.6123], ["Si", 0.4942, 0.9969, 0.6119], ["Si", 0.6561, 0.3252, 0.611], ["Si", 0.8264, 0.6625, 0.6125], ["Si", 0.8271, 0.1641, 0.6117], ["C", 0.1604, 0.6654, 0.5977], ["C", 0.328, 0.9974, 0.5976], ["C", 0.1619, 0.1656, 0.5986], ["C", 0.3282, 0.4992, 0.5987], ["C", 0.4969, 0.8325, 0.5978], ["C", 0.4919, 0.3291, 0.5974], ["C", 0.6621, 0.6627, 0.5976], ["C", 0.8295, 0.9963, 0.599], ["C", 0.6602, 0.1617, 0.5975], ["C", 0.8253, 0.4958, 0.5982], ["C", 0.9947, 0.83, 0.5985], ["C", 0.9938, 0.3314, 0.5968], ["Si", 0.1657, 0.6666, 0.5555], ["Si", 0.3324, 0.9996, 0.5556], ["Si", 0.1658, 0.1665, 0.556], ["Si", 0.3324, 0.4999, 0.556], ["Si", 0.4999, 0.8335, 0.5557], ["Si", 0.4983, 0.3325, 0.5555], ["Si", 0.6662, 0.6661, 0.5556], ["Si", 0.8329, 0.9993, 0.5562], ["Si", 0.6656, 0.1657, 0.5555], ["Si", 0.8318, 0.4993, 0.5557], ["Si", 0.999, 0.8327, 0.556], ["Si", 0.9991, 0.333, 0.5554], ["C", 0.1667, 0.5, 0.5417], ["C", 0.3333, 0.8333, 0.5417], ["C", 0.1667, 1.0, 0.5417], ["C", 0.3333, 0.3333, 0.5417], ["C", 0.5, 0.6667, 0.5417], ["C", 0.5, 0.1667, 0.5417], ["C", 0.6667, 0.5, 0.5417], ["C", 0.8333, 0.8333, 0.5417], ["C", 0.6667, 1.0, 0.5417], ["C", 0.8333, 0.3333, 0.5417], ["C", 0.0, 0.6667, 0.5417], ["C", 0.0, 0.1667, 0.5417], ["Si", 0.1667, 0.5, 0.4994], ["Si", 0.3333, 0.8333, 0.4994], ["Si", 0.1667, 1.0, 0.4994], ["Si", 0.3333, 0.3333, 0.4994], ["Si", 0.5, 0.6667, 0.4994], ["Si", 0.5, 0.1667, 0.4994], ["Si", 0.6667, 0.5, 0.4994], ["Si", 0.8333, 0.8333, 0.4994], ["Si", 0.6667, 1.0, 0.4994], ["Si", 0.8333, 0.3333, 0.4994], ["Si", 0.0, 0.6667, 0.4994], ["Si", 0.0, 0.1667, 0.4994], ["C", 0.1667, 0.6667, 0.4853], ["C", 0.3333, 0.0, 0.4853], ["C", 0.1667, 0.1667, 0.4853], ["C", 0.3333, 0.5, 0.4853], ["C", 0.5, 0.8333, 0.4853], ["C", 0.5, 0.3333, 0.4853], ["C", 0.6667, 0.6667, 0.4853], ["C", 0.8333, 0.0, 0.4853], ["C", 0.6667, 0.1667, 0.4853], ["C", 0.8333, 0.5, 0.4853], ["C", 0.0, 0.8333, 0.4853], ["C", 0.0, 0.3333, 0.4853], ["Si", 0.1667, 0.6667, 0.4432], ["Si", 0.3333, 0.0, 0.4432], ["Si", 0.1667, 0.1667, 0.4432], ["Si", 0.3333, 0.5, 0.4432], ["Si", 0.5, 0.8333, 0.4432], ["Si", 0.5, 0.3333, 0.4432], ["Si", 0.6667, 0.6667, 0.4432], ["Si", 0.8333, 0.0, 0.4432], ["Si", 0.6667, 0.1667, 0.4432], ["Si", 0.8333, 0.5, 0.4432], ["Si", 0.0, 0.8333, 0.4432], ["Si", 0.0, 0.3333, 0.4432], ["C", 1.0, 0.5, 0.4292], ["C", 0.1667, 0.8333, 0.4292], ["C", 0.0, 0.0, 0.4292], ["C", 0.1667, 0.3333, 0.4292], ["C", 0.3333, 0.6667, 0.4292], ["C", 0.3333, 0.1667, 0.4292], ["C", 0.5, 0.5, 0.4292], ["C", 0.6667, 0.8333, 0.4292], ["C", 0.5, 1.0, 0.4292], ["C", 0.6667, 0.3333, 0.4292], ["C", 0.8333, 0.6667, 0.4292], ["C", 0.8333, 0.1667, 0.4292], ["Si", 1.0, 0.5, 0.387], ["Si", 0.1667, 0.8333, 0.387], ["Si", 0.0, 0.0, 0.387], ["Si", 0.1667, 0.3333, 0.387], ["Si", 0.3333, 0.6667, 0.387], ["Si", 0.3333, 0.1667, 0.387], ["Si", 0.5, 0.5, 0.387], ["Si", 0.6667, 0.8333, 0.387], ["Si", 0.5, 1.0, 0.387], ["Si", 0.6667, 0.3333, 0.387], ["Si", 0.8333, 0.6667, 0.387], ["Si", 0.8333, 0.1667, 0.387], ["C", 0.1667, 0.6667, 0.3729], ["C", 0.3333, 0.0, 0.3729], ["C", 0.1667, 0.1667, 0.3729], ["C", 0.3333, 0.5, 0.3729], ["C", 0.5, 0.8333, 0.3729], ["C", 0.5, 0.3333, 0.3729], ["C", 0.6667, 0.6667, 0.3729], ["C", 0.8333, 0.0, 0.3729], ["C", 0.6667, 0.1667, 0.3729], ["C", 0.8333, 0.5, 0.3729], ["C", 0.0, 0.8333, 0.3729], ["C", 0.0, 0.3333, 0.3729], ["H", 0.1667, 0.6667, 0.349], ["H", 0.3333, 0.0, 0.349], ["H", 0.1667, 0.1667, 0.349], ["H", 0.3333, 0.5, 0.349], ["H", 0.5, 0.8333, 0.349], ["H", 0.5, 0.3333, 0.349], ["H", 0.6667, 0.6667, 0.349], ["H", 0.8333, 0.0, 0.349], ["H", 0.6667, 0.1667, 0.349], ["H", 0.8333, 0.5, 0.349], ["H", 0.0, 0.8333, 0.349], ["H", 0.0, 0.3333, 0.349], ["Si", 0.0071, 0.5059, 0.0001], ["Si", 0.1691, 0.8312, 0.9987], ["Si", 0.0057, 0.0073, 0.9994], ["Si", 0.1786, 0.3382, 0.0005], ["Si", 0.3437, 0.6732, 0.9983], ["Si", 0.3383, 0.1674, 0.9994], ["Si", 0.5066, 0.5017, 0.0002], ["Si", 0.6719, 0.8391, 0.0005], ["Si", 0.5062, 0.0025, 0.9989], ["Si", 0.6732, 0.3386, 0.9992], ["Si", 0.8375, 0.6698, 0.0018], ["Si", 0.8429, 0.1763, 0.9983], ["C", 0.174, 0.6684, 0.0137], ["C", 0.3365, 0.9999, 0.0128], ["C", 0.1718, 0.1688, 0.0144], ["C", 0.342, 0.5055, 0.0136], ["C", 0.5061, 0.8372, 0.0146], ["C", 0.5056, 0.3354, 0.0141], ["C", 0.6707, 0.6702, 0.0139], ["C", 0.8385, 0.0068, 0.0133], ["C", 0.6736, 0.172, 0.0127], ["C", 0.8392, 0.504, 0.0146], ["C", 0.0038, 0.8382, 0.0135], ["C", 0.0088, 0.339, 0.0133], ["Si", 0.1683, 0.667, 0.0558], ["Si", 0.3337, 0.9997, 0.0554], ["Si", 0.1673, 0.1666, 0.0562], ["Si", 0.3348, 0.5012, 0.0559], ["Si", 0.5006, 0.8339, 0.0561], ["Si", 0.5009, 0.3334, 0.0561], ["Si", 0.6668, 0.667, 0.0563], ["Si", 0.8341, 0.0017, 0.0558], ["Si", 0.6679, 0.1675, 0.0555], ["Si", 0.8342, 0.5005, 0.0564], ["Si", 0.001, 0.8345, 0.056], ["Si", 0.0014, 0.3343, 0.0559], ["C", 0.1667, 0.5, 0.0701], ["C", 0.3333, 0.8333, 0.0701], ["C", 0.1667, 1.0, 0.0701], ["C", 0.3333, 0.3333, 0.0701], ["C", 0.5, 0.6667, 0.0701], ["C", 0.5, 0.1667, 0.0701], ["C", 0.6667, 0.5, 0.0701], ["C", 0.8333, 0.8333, 0.0701], ["C", 0.6667, 1.0, 0.0701], ["C", 0.8333, 0.3333, 0.0701], ["C", 0.0, 0.6667, 0.0701], ["C", 0.0, 0.1667, 0.0701], ["Si", 0.1667, 0.5, 0.1124], ["Si", 0.3333, 0.8333, 0.1124], ["Si", 0.1667, 1.0, 0.1124], ["Si", 0.3333, 0.3333, 0.1124], ["Si", 0.5, 0.6667, 0.1124], ["Si", 0.5, 0.1667, 0.1124], ["Si", 0.6667, 0.5, 0.1124], ["Si", 0.8333, 0.8333, 0.1124], ["Si", 0.6667, 1.0, 0.1124], ["Si", 0.8333, 0.3333, 0.1124], ["Si", 0.0, 0.6667, 0.1124], ["Si", 0.0, 0.1667, 0.1124], ["C", 0.1667, 0.6667, 0.1265], ["C", 0.3333, 0.0, 0.1265], ["C", 0.1667, 0.1667, 0.1265], ["C", 0.3333, 0.5, 0.1265], ["C", 0.5, 0.8333, 0.1265], ["C", 0.5, 0.3333, 0.1265], ["C", 0.6667, 0.6667, 0.1265], ["C", 0.8333, 0.0, 0.1265], ["C", 0.6667, 0.1667, 0.1265], ["C", 0.8333, 0.5, 0.1265], ["C", 0.0, 0.8333, 0.1265], ["C", 0.0, 0.3333, 0.1265], ["Si", 0.1667, 0.6667, 0.1686], ["Si", 0.3333, 0.0, 0.1686], ["Si", 0.1667, 0.1667, 0.1686], ["Si", 0.3333, 0.5, 0.1686], ["Si", 0.5, 0.8333, 0.1686], ["Si", 0.5, 0.3333, 0.1686], ["Si", 0.6667, 0.6667, 0.1686], ["Si", 0.8333, 0.0, 0.1686], ["Si", 0.6667, 0.1667, 0.1686], ["Si", 0.8333, 0.5, 0.1686], ["Si", 0.0, 0.8333, 0.1686], ["Si", 0.0, 0.3333, 0.1686], ["C", 1.0, 0.5, 0.1826], ["C", 0.1667, 0.8333, 0.1826], ["C", 0.0, 0.0, 0.1826], ["C", 0.1667, 0.3333, 0.1826], ["C", 0.3333, 0.6667, 0.1826], ["C", 0.3333, 0.1667, 0.1826], ["C", 0.5, 0.5, 0.1826], ["C", 0.6667, 0.8333, 0.1826], ["C", 0.5, 1.0, 0.1826], ["C", 0.6667, 0.3333, 0.1826], ["C", 0.8333, 0.6667, 0.1826], ["C", 0.8333, 0.1667, 0.1826], ["Si", 1.0, 0.5, 0.2248], ["Si", 0.1667, 0.8333, 0.2248], ["Si", 0.0, 0.0, 0.2248], ["Si", 0.1667, 0.3333, 0.2248], ["Si", 0.3333, 0.6667, 0.2248], ["Si", 0.3333, 0.1667, 0.2248], ["Si", 0.5, 0.5, 0.2248], ["Si", 0.6667, 0.8333, 0.2248], ["Si", 0.5, 1.0, 0.2248], ["Si", 0.6667, 0.3333, 0.2248], ["Si", 0.8333, 0.6667, 0.2248], ["Si", 0.8333, 0.1667, 0.2248], ["C", 0.1667, 0.6667, 0.2389], ["C", 0.3333, 0.0, 0.2389], ["C", 0.1667, 0.1667, 0.2389], ["C", 0.3333, 0.5, 0.2389], ["C", 0.5, 0.8333, 0.2389], ["C", 0.5, 0.3333, 0.2389], ["C", 0.6667, 0.6667, 0.2389], ["C", 0.8333, 0.0, 0.2389], ["C", 0.6667, 0.1667, 0.2389], ["C", 0.8333, 0.5, 0.2389], ["C", 0.0, 0.8333, 0.2389], ["C", 0.0, 0.3333, 0.2389], ["H", 0.1667, 0.6667, 0.2628], ["H", 0.3333, 0.0, 0.2628], ["H", 0.1667, 0.1667, 0.2628], ["H", 0.3333, 0.5, 0.2628], ["H", 0.5, 0.8333, 0.2628], ["H", 0.5, 0.3333, 0.2628], ["H", 0.6667, 0.6667, 0.2628], ["H", 0.8333, 0.0, 0.2628], ["H", 0.6667, 0.1667, 0.2628], ["H", 0.8333, 0.5, 0.2628], ["H", 0.0, 0.8333, 0.2628], ["H", 0.0, 0.3333, 0.2628], ["Al", 0.3643, 0.3294, 0.9439], ["Sc", 0.934, 0.6056, 0.8462], ["O", 0.6734, 0.8407, 0.9633], ["Sc", 0.9906, 0.6569, 0.6794], ["O", 0.1808, 0.1308, 0.7057], ["O", 0.0229, 0.3696, 0.9132], ["O", 0.4612, 0.8115, 0.6962], ["O", 0.8223, 0.5277, 0.808], ["Sc", 0.746, 0.2975, 0.7176], ["Sc", 0.3416, 0.2375, 0.8807], ["O", 0.0123, 0.8604, 0.6978], ["O", 0.5537, 0.2698, 0.6996], ["O", 0.7881, 0.3947, 0.7578], ["O", 0.1699, 0.6742, 0.6961], ["O", 0.3917, 0.608, 0.8007], ["O", 0.654, 0.8091, 0.6485], ["Al", 0.5157, 0.8454, 0.9458], ["O", 0.8315, 0.177, 0.6477], ["O", 0.2115, 0.5207, 0.851], ["O", 0.5201, 0.2346, 0.8606], ["Al", 0.1812, 0.7516, 0.7735], ["O", 0.7324, 0.0625, 0.8561], ["O", 0.74, 0.2117, 0.9102], ["Sc", 0.6739, 0.3372, 0.8925], ["Sc", 0.8427, 0.8531, 0.9359], ["O", 0.5654, 0.7728, 0.7492], ["O", 0.8708, 0.2076, 0.9615], ["O", 0.0054, 0.8052, 0.9184], ["O", 0.1194, 0.6765, 0.8116], ["O", 0.7021, 0.6627, 0.9147], ["Al", 0.7239, 0.0465, 0.8984], ["O", 0.5455, 0.3726, 0.7907], ["Sc", 0.573, 0.3973, 0.8347], ["O", 0.3202, 0.1454, 0.6494], ["Sc", 0.0508, 0.1856, 0.7815], ["Al", 0.3115, 0.4647, 0.8256], ["O", 0.6915, 0.3593, 0.9627], ["O", 0.9669, 0.9948, 0.7567], ["O", 0.9235, 0.2627, 0.8006], ["O", 0.1319, 0.3117, 0.7452], ["O", 0.3165, 0.1469, 0.7567], ["Al", 0.0841, 0.9711, 0.7322], ["O", 0.7253, 0.523, 0.8639], ["O", 0.9242, 0.7882, 0.8621], ["O", 0.8386, 0.5005, 0.9199], ["O", 0.3705, 0.8513, 0.7705], ["Sc", 0.8181, 0.852, 0.6785], ["O", 0.515, 0.992, 0.9632], ["Al", 0.4734, 0.1445, 0.6694], ["O", 0.2504, 0.3102, 0.8002], ["Sc", 0.9622, 0.0105, 0.8586], ["O", 0.2937, 0.4712, 0.6991], ["O", 0.1353, 0.3314, 0.6484], ["O", 0.6249, 0.6361, 0.7001], ["O", 0.9955, 0.0174, 0.9625], ["Sc", 0.805, 0.8642, 0.784], ["O", 0.3691, 0.6892, 0.9622], ["O", 0.4322, 0.4306, 0.7424], ["Al", 0.98, 0.3278, 0.6632], ["Sc", 0.954, 0.456, 0.7876], ["Al", 0.6073, 0.9159, 0.7201], ["O", 0.9925, 0.5095, 0.9629], ["O", 0.4035, 0.4067, 0.8502], ["Sc", 0.1365, 0.4956, 0.72], ["O", 0.6261, 0.3051, 0.6471], ["O", 0.3308, 0.6886, 0.6475], ["O", 0.0087, 0.9918, 0.6498], ["O", 0.6782, 0.782, 0.8554], ["O", 0.1424, 0.7994, 0.9636], ["O", 0.4243, 0.8312, 0.8391], ["O", 0.8819, 0.0222, 0.9051], ["O", 0.6458, 0.8928, 0.8016], ["O", 0.4787, 0.998, 0.6488], ["Al", 0.5756, 0.6162, 0.7382], ["O", 0.3417, 0.1787, 0.9635], ["Al", 0.1634, 0.0076, 0.6738], ["Sc", 0.6469, 0.4714, 0.677], ["O", 0.2032, 0.338, 0.9641], ["Al", 0.6053, 0.8826, 0.8409], ["Al", 0.8645, 0.3522, 0.9386], ["O", 0.5144, 0.4897, 0.9627], ["Al", 0.0636, 0.3973, 0.8754], ["O", 0.1349, 0.7269, 0.8694], ["Al", 0.3224, 0.8233, 0.6749], ["Al", 0.7362, 0.687, 0.8767], ["Al", 0.8748, 0.2212, 0.8386], ["Al", 0.4764, 0.778, 0.7839], ["O", 0.1637, 0.0344, 0.8719], ["O", 0.9095, 0.3945, 0.8546], ["O", 0.1017, 0.575, 0.7582], ["Sc", 0.3847, 0.0187, 0.7396], ["O", 0.7196, 0.6483, 0.7636], ["O", 0.94, 0.0075, 0.8145], ["O", 0.5998, 0.0726, 0.731], ["O", 0.5204, 0.3581, 0.9154], ["O", 0.9879, 0.4907, 0.6477], ["Sc", 0.0455, 0.2072, 0.9345], ["Al", 0.0894, 0.8533, 0.8842], ["Al", 0.3782, 0.3121, 0.7739], ["O", 0.7738, 0.9525, 0.7068], ["O", 0.3277, 0.9889, 0.6932], ["Al", 0.6734, 0.507, 0.9401], ["O", 0.8306, 0.664, 0.9639], ["O", 0.2392, 0.2715, 0.913], ["Al", 0.2609, 0.3144, 0.7196], ["O", 0.8239, 0.6565, 0.6498], ["O", 0.1507, 0.8683, 0.751], ["O", 0.1655, 0.8363, 0.6495], ["O", 0.4982, 0.4962, 0.6482], ["O", 0.5733, 0.8906, 0.9093], ["Al", 0.2469, 0.7041, 0.8428], ["Sc", 0.4551, 0.635, 0.6745], ["Al", 0.7159, 0.4905, 0.7754], ["O", 0.8182, 0.5063, 0.7003], ["O", 0.9498, 0.3422, 0.7012], ["O", 0.0266, 0.2308, 0.8578], ["Al", 0.9886, 0.6663, 0.944]]}, "structure_after_r2scan": {"lattice_angstrom": [[9.228, 5.328, 0.0], [-9.228, 5.328, 0.0], [0.0, 0.0, 44.793]], "sites_fractional": [["Si", 0.9936, 0.4963, 0.6109], ["Si", 0.1624, 0.8313, 0.6119], ["Si", 0.9977, 0.9977, 0.6129], ["Si", 0.1586, 0.3314, 0.6127], ["Si", 0.3283, 0.6675, 0.6113], ["Si", 0.3268, 0.1621, 0.6117], ["Si", 0.4952, 0.4958, 0.6116], ["Si", 0.6611, 0.8271, 0.6124], ["Si", 0.4946, 0.9962, 0.6119], ["Si", 0.6568, 0.3248, 0.611], ["Si", 0.827, 0.662, 0.6125], ["Si", 0.8272, 0.1636, 0.6119], ["C", 0.1609, 0.6648, 0.5978], ["C", 0.3286, 0.997, 0.5976], ["C", 0.1625, 0.1653, 0.5988], ["C", 0.3285, 0.4986, 0.5988], ["C", 0.4973, 0.8319, 0.5979], ["C", 0.4926, 0.3288, 0.5975], ["C", 0.6625, 0.6625, 0.5977], ["C", 0.8297, 0.9962, 0.5992], ["C", 0.6608, 0.1614, 0.5976], ["C", 0.826, 0.4954, 0.5983], ["C", 0.9952, 0.8298, 0.5986], ["C", 0.9942, 0.3308, 0.597], ["Si", 0.1657, 0.6665, 0.5556], ["Si", 0.3325, 0.9994, 0.5556], ["Si", 0.1659, 0.1665, 0.556], ["Si", 0.3324, 0.4997, 0.556], ["Si", 0.5, 0.8335, 0.5557], ["Si", 0.4984, 0.3324, 0.5555], ["Si", 0.6662, 0.666, 0.5557], ["Si", 0.8329, 0.9992, 0.5562], ["Si", 0.6656, 0.1655, 0.5556], ["Si", 0.8318, 0.4991, 0.5558], ["Si", 0.999, 0.8326, 0.556], ["Si", 0.999, 0.3329, 0.5554], ["C", 0.1667, 0.5, 0.5417], ["C", 0.3333, 0.8333, 0.5417], ["C", 0.1667, 1.0, 0.5417], ["C", 0.3333, 0.3333, 0.5417], ["C", 0.5, 0.6667, 0.5417], ["C", 0.5, 0.1667, 0.5417], ["C", 0.6667, 0.5, 0.5417], ["C", 0.8333, 0.8333, 0.5417], ["C", 0.6667, 1.0, 0.5417], ["C", 0.8333, 0.3333, 0.5417], ["C", 0.0, 0.6667, 0.5417], ["C", 0.0, 0.1667, 0.5417], ["Si", 0.1667, 0.5, 0.4994], ["Si", 0.3333, 0.8333, 0.4994], ["Si", 0.1667, 1.0, 0.4994], ["Si", 0.3333, 0.3333, 0.4994], ["Si", 0.5, 0.6667, 0.4994], ["Si", 0.5, 0.1667, 0.4994], ["Si", 0.6667, 0.5, 0.4994], ["Si", 0.8333, 0.8333, 0.4994], ["Si", 0.6667, 1.0, 0.4994], ["Si", 0.8333, 0.3333, 0.4994], ["Si", 0.0, 0.6667, 0.4994], ["Si", 0.0, 0.1667, 0.4994], ["C", 0.1667, 0.6667, 0.4853], ["C", 0.3333, 0.0, 0.4853], ["C", 0.1667, 0.1667, 0.4853], ["C", 0.3333, 0.5, 0.4853], ["C", 0.5, 0.8333, 0.4853], ["C", 0.5, 0.3333, 0.4853], ["C", 0.6667, 0.6667, 0.4853], ["C", 0.8333, 0.0, 0.4853], ["C", 0.6667, 0.1667, 0.4853], ["C", 0.8333, 0.5, 0.4853], ["C", 0.0, 0.8333, 0.4853], ["C", 0.0, 0.3333, 0.4853], ["Si", 0.1667, 0.6667, 0.4432], ["Si", 0.3333, 0.0, 0.4432], ["Si", 0.1667, 0.1667, 0.4432], ["Si", 0.3333, 0.5, 0.4432], ["Si", 0.5, 0.8333, 0.4432], ["Si", 0.5, 0.3333, 0.4432], ["Si", 0.6667, 0.6667, 0.4432], ["Si", 0.8333, 0.0, 0.4432], ["Si", 0.6667, 0.1667, 0.4432], ["Si", 0.8333, 0.5, 0.4432], ["Si", 0.0, 0.8333, 0.4432], ["Si", 0.0, 0.3333, 0.4432], ["C", 1.0, 0.5, 0.4292], ["C", 0.1667, 0.8333, 0.4292], ["C", 0.0, 0.0, 0.4292], ["C", 0.1667, 0.3333, 0.4292], ["C", 0.3333, 0.6667, 0.4292], ["C", 0.3333, 0.1667, 0.4292], ["C", 0.5, 0.5, 0.4292], ["C", 0.6667, 0.8333, 0.4292], ["C", 0.5, 1.0, 0.4292], ["C", 0.6667, 0.3333, 0.4292], ["C", 0.8333, 0.6667, 0.4292], ["C", 0.8333, 0.1667, 0.4292], ["Si", 1.0, 0.5, 0.387], ["Si", 0.1667, 0.8333, 0.387], ["Si", 0.0, 0.0, 0.387], ["Si", 0.1667, 0.3333, 0.387], ["Si", 0.3333, 0.6667, 0.387], ["Si", 0.3333, 0.1667, 0.387], ["Si", 0.5, 0.5, 0.387], ["Si", 0.6667, 0.8333, 0.387], ["Si", 0.5, 1.0, 0.387], ["Si", 0.6667, 0.3333, 0.387], ["Si", 0.8333, 0.6667, 0.387], ["Si", 0.8333, 0.1667, 0.387], ["C", 0.1667, 0.6667, 0.3729], ["C", 0.3333, 0.0, 0.3729], ["C", 0.1667, 0.1667, 0.3729], ["C", 0.3333, 0.5, 0.3729], ["C", 0.5, 0.8333, 0.3729], ["C", 0.5, 0.3333, 0.3729], ["C", 0.6667, 0.6667, 0.3729], ["C", 0.8333, 0.0, 0.3729], ["C", 0.6667, 0.1667, 0.3729], ["C", 0.8333, 0.5, 0.3729], ["C", 0.0, 0.8333, 0.3729], ["C", 0.0, 0.3333, 0.3729], ["H", 0.1667, 0.6667, 0.349], ["H", 0.3333, 0.0, 0.349], ["H", 0.1667, 0.1667, 0.349], ["H", 0.3333, 0.5, 0.349], ["H", 0.5, 0.8333, 0.349], ["H", 0.5, 0.3333, 0.349], ["H", 0.6667, 0.6667, 0.349], ["H", 0.8333, 0.0, 0.349], ["H", 0.6667, 0.1667, 0.349], ["H", 0.8333, 0.5, 0.349], ["H", 0.0, 0.8333, 0.349], ["H", 0.0, 0.3333, 0.349], ["Si", 0.0057, 0.5045, 0.0003], ["Si", 0.1679, 0.8302, 0.9989], ["Si", 0.0043, 0.0055, 0.9997], ["Si", 0.1768, 0.3369, 0.0007], ["Si", 0.3422, 0.6719, 0.9985], ["Si", 0.337, 0.1667, 0.9995], ["Si", 0.5049, 0.5003, 0.0005], ["Si", 0.6708, 0.8375, 0.0008], ["Si", 0.505, 0.0015, 0.999], ["Si", 0.6717, 0.3372, 0.9995], ["Si", 0.8364, 0.6683, 0.0021], ["Si", 0.8415, 0.1749, 0.9987], ["C", 0.1729, 0.6675, 0.0137], ["C", 0.3357, 0.9993, 0.0126], ["C", 0.1706, 0.1678, 0.0144], ["C", 0.3404, 0.5044, 0.0136], ["C", 0.5051, 0.8363, 0.0146], ["C", 0.5043, 0.3343, 0.0142], ["C", 0.6697, 0.6689, 0.0139], ["C", 0.8374, 0.0055, 0.0133], ["C", 0.6723, 0.1707, 0.0127], ["C", 0.8381, 0.5028, 0.0147], ["C", 0.0029, 0.837, 0.0136], ["C", 0.0077, 0.3381, 0.0134], ["Si", 0.1681, 0.6666, 0.0558], ["Si", 0.3335, 0.9995, 0.0554], ["Si", 0.167, 0.1663, 0.0562], ["Si", 0.3345, 0.501, 0.056], ["Si", 0.5005, 0.8337, 0.0562], ["Si", 0.5006, 0.3331, 0.0561], ["Si", 0.6666, 0.6667, 0.0564], ["Si", 0.8337, 0.0014, 0.0559], ["Si", 0.6676, 0.1672, 0.0555], ["Si", 0.834, 0.5003, 0.0565], ["Si", 0.0008, 0.8344, 0.056], ["Si", 0.0014, 0.3342, 0.0559], ["C", 0.1667, 0.5, 0.0701], ["C", 0.3333, 0.8333, 0.0701], ["C", 0.1667, 1.0, 0.0701], ["C", 0.3333, 0.3333, 0.0701], ["C", 0.5, 0.6667, 0.0701], ["C", 0.5, 0.1667, 0.0701], ["C", 0.6667, 0.5, 0.0701], ["C", 0.8333, 0.8333, 0.0701], ["C", 0.6667, 1.0, 0.0701], ["C", 0.8333, 0.3333, 0.0701], ["C", 0.0, 0.6667, 0.0701], ["C", 0.0, 0.1667, 0.0701], ["Si", 0.1667, 0.5, 0.1124], ["Si", 0.3333, 0.8333, 0.1124], ["Si", 0.1667, 1.0, 0.1124], ["Si", 0.3333, 0.3333, 0.1124], ["Si", 0.5, 0.6667, 0.1124], ["Si", 0.5, 0.1667, 0.1124], ["Si", 0.6667, 0.5, 0.1124], ["Si", 0.8333, 0.8333, 0.1124], ["Si", 0.6667, 1.0, 0.1124], ["Si", 0.8333, 0.3333, 0.1124], ["Si", 0.0, 0.6667, 0.1124], ["Si", 0.0, 0.1667, 0.1124], ["C", 0.1667, 0.6667, 0.1265], ["C", 0.3333, 0.0, 0.1265], ["C", 0.1667, 0.1667, 0.1265], ["C", 0.3333, 0.5, 0.1265], ["C", 0.5, 0.8333, 0.1265], ["C", 0.5, 0.3333, 0.1265], ["C", 0.6667, 0.6667, 0.1265], ["C", 0.8333, 0.0, 0.1265], ["C", 0.6667, 0.1667, 0.1265], ["C", 0.8333, 0.5, 0.1265], ["C", 0.0, 0.8333, 0.1265], ["C", 0.0, 0.3333, 0.1265], ["Si", 0.1667, 0.6667, 0.1686], ["Si", 0.3333, 0.0, 0.1686], ["Si", 0.1667, 0.1667, 0.1686], ["Si", 0.3333, 0.5, 0.1686], ["Si", 0.5, 0.8333, 0.1686], ["Si", 0.5, 0.3333, 0.1686], ["Si", 0.6667, 0.6667, 0.1686], ["Si", 0.8333, 0.0, 0.1686], ["Si", 0.6667, 0.1667, 0.1686], ["Si", 0.8333, 0.5, 0.1686], ["Si", 0.0, 0.8333, 0.1686], ["Si", 0.0, 0.3333, 0.1686], ["C", 1.0, 0.5, 0.1826], ["C", 0.1667, 0.8333, 0.1826], ["C", 0.0, 0.0, 0.1826], ["C", 0.1667, 0.3333, 0.1826], ["C", 0.3333, 0.6667, 0.1826], ["C", 0.3333, 0.1667, 0.1826], ["C", 0.5, 0.5, 0.1826], ["C", 0.6667, 0.8333, 0.1826], ["C", 0.5, 1.0, 0.1826], ["C", 0.6667, 0.3333, 0.1826], ["C", 0.8333, 0.6667, 0.1826], ["C", 0.8333, 0.1667, 0.1826], ["Si", 1.0, 0.5, 0.2248], ["Si", 0.1667, 0.8333, 0.2248], ["Si", 0.0, 0.0, 0.2248], ["Si", 0.1667, 0.3333, 0.2248], ["Si", 0.3333, 0.6667, 0.2248], ["Si", 0.3333, 0.1667, 0.2248], ["Si", 0.5, 0.5, 0.2248], ["Si", 0.6667, 0.8333, 0.2248], ["Si", 0.5, 1.0, 0.2248], ["Si", 0.6667, 0.3333, 0.2248], ["Si", 0.8333, 0.6667, 0.2248], ["Si", 0.8333, 0.1667, 0.2248], ["C", 0.1667, 0.6667, 0.2389], ["C", 0.3333, 0.0, 0.2389], ["C", 0.1667, 0.1667, 0.2389], ["C", 0.3333, 0.5, 0.2389], ["C", 0.5, 0.8333, 0.2389], ["C", 0.5, 0.3333, 0.2389], ["C", 0.6667, 0.6667, 0.2389], ["C", 0.8333, 0.0, 0.2389], ["C", 0.6667, 0.1667, 0.2389], ["C", 0.8333, 0.5, 0.2389], ["C", 0.0, 0.8333, 0.2389], ["C", 0.0, 0.3333, 0.2389], ["H", 0.1667, 0.6667, 0.2628], ["H", 0.3333, 0.0, 0.2628], ["H", 0.1667, 0.1667, 0.2628], ["H", 0.3333, 0.5, 0.2628], ["H", 0.5, 0.8333, 0.2628], ["H", 0.5, 0.3333, 0.2628], ["H", 0.6667, 0.6667, 0.2628], ["H", 0.8333, 0.0, 0.2628], ["H", 0.6667, 0.1667, 0.2628], ["H", 0.8333, 0.5, 0.2628], ["H", 0.0, 0.8333, 0.2628], ["H", 0.0, 0.3333, 0.2628], ["Al", 0.3609, 0.3283, 0.9441], ["Sc", 0.9337, 0.5971, 0.8463], ["O", 0.6719, 0.838, 0.9634], ["Sc", 0.9924, 0.6554, 0.679], ["O", 0.1822, 0.1285, 0.7052], ["O", 0.0201, 0.3644, 0.9132], ["O", 0.4617, 0.8093, 0.6966], ["O", 0.8233, 0.5204, 0.8079], ["Sc", 0.7482, 0.2959, 0.7169], ["Sc", 0.3361, 0.2316, 0.8809], ["O", 0.015, 0.8587, 0.6979], ["O", 0.5547, 0.2679, 0.6996], ["O", 0.7889, 0.3881, 0.7577], ["O", 0.1716, 0.6734, 0.6961], ["O", 0.3949, 0.6001, 0.8004], ["O", 0.6549, 0.8088, 0.6488], ["Al", 0.5141, 0.8428, 0.9463], ["O", 0.8314, 0.1767, 0.648], ["O", 0.2102, 0.513, 0.8507], ["O", 0.5144, 0.2265, 0.8616], ["Al", 0.1834, 0.7471, 0.7734], ["O", 0.7307, 0.06, 0.8562], ["O", 0.737, 0.2066, 0.9107], ["Sc", 0.6676, 0.3305, 0.8934], ["Sc", 0.8399, 0.8488, 0.9363], ["O", 0.5681, 0.769, 0.7493], ["O", 0.8695, 0.2057, 0.9617], ["O", 0.0017, 0.7989, 0.9181], ["O", 0.1208, 0.6711, 0.8115], ["O", 0.6993, 0.657, 0.9148], ["Al", 0.7209, 0.0417, 0.8987], ["O", 0.5447, 0.3628, 0.7907], ["Sc", 0.5693, 0.3868, 0.8349], ["O", 0.3213, 0.1444, 0.6494], ["Sc", 0.052, 0.1784, 0.7814], ["Al", 0.3111, 0.4581, 0.8254], ["O", 0.6892, 0.3574, 0.9629], ["O", 0.9702, 0.9886, 0.7568], ["O", 0.9257, 0.2575, 0.8006], ["O", 0.1345, 0.3078, 0.7453], ["O", 0.3126, 0.1407, 0.7562], ["Al", 0.0899, 0.9701, 0.732], ["O", 0.7221, 0.5154, 0.8637], ["O", 0.9242, 0.7788, 0.8621], ["O", 0.8345, 0.4948, 0.9198], ["O", 0.3729, 0.8461, 0.771], ["Sc", 0.8204, 0.8506, 0.6783], ["O", 0.5141, 0.9903, 0.9633], ["Al", 0.474, 0.1433, 0.6691], ["O", 0.2508, 0.303, 0.8004], ["Sc", 0.9531, 0.9978, 0.8586], ["O", 0.2979, 0.4715, 0.6994], ["O", 0.1365, 0.3308, 0.6485], ["O", 0.6269, 0.6342, 0.7002], ["O", 0.9929, 0.0131, 0.9627], ["Sc", 0.8046, 0.8584, 0.7832], ["O", 0.3671, 0.6875, 0.9625], ["O", 0.4334, 0.4264, 0.7425], ["Al", 0.9812, 0.327, 0.663], ["Sc", 0.9554, 0.4502, 0.7873], ["Al", 0.609, 0.913, 0.7201], ["O", 0.9904, 0.507, 0.9629], ["O", 0.4031, 0.4016, 0.8503], ["Sc", 0.1397, 0.495, 0.7196], ["O", 0.6273, 0.3041, 0.6472], ["O", 0.332, 0.6875, 0.6477], ["O", 0.009, 0.9906, 0.6499], ["O", 0.694, 0.7917, 0.8567], ["O", 0.1402, 0.7981, 0.9638], ["O", 0.4252, 0.8219, 0.8399], ["O", 0.8778, 0.0172, 0.9055], ["O", 0.6455, 0.8847, 0.802], ["O", 0.4791, 0.9961, 0.649], ["Al", 0.5768, 0.6115, 0.7382], ["O", 0.3396, 0.178, 0.9637], ["Al", 0.1638, 0.0053, 0.6733], ["Sc", 0.6479, 0.4699, 0.6766], ["O", 0.1998, 0.3352, 0.9642], ["Al", 0.6072, 0.8788, 0.8413], ["Al", 0.8633, 0.3492, 0.9387], ["O", 0.512, 0.4878, 0.9629], ["Al", 0.0639, 0.3898, 0.8755], ["O", 0.135, 0.7208, 0.8694], ["Al", 0.3247, 0.8229, 0.6747], ["Al", 0.7372, 0.6807, 0.877], ["Al", 0.8757, 0.2159, 0.8385], ["Al", 0.4775, 0.7709, 0.784], ["O", 0.1589, 0.0284, 0.8727], ["O", 0.9111, 0.3889, 0.8544], ["O", 0.1047, 0.5706, 0.7582], ["Sc", 0.3866, 0.0143, 0.7396], ["O", 0.7184, 0.6407, 0.7641], ["O", 0.9367, 0.9992, 0.8143], ["O", 0.6007, 0.0691, 0.7311], ["O", 0.5156, 0.3541, 0.9158], ["O", 0.9891, 0.4903, 0.6479], ["Sc", 0.042, 0.2024, 0.935], ["Al", 0.0888, 0.8472, 0.8842], ["Al", 0.378, 0.3066, 0.7737], ["O", 0.7755, 0.9483, 0.7073], ["O", 0.3294, 0.9873, 0.6933], ["Al", 0.6709, 0.5035, 0.9407], ["O", 0.8291, 0.6615, 0.964], ["O", 0.2363, 0.2699, 0.9131], ["Al", 0.2622, 0.3116, 0.7192], ["O", 0.8247, 0.6557, 0.6499], ["O", 0.1543, 0.8639, 0.7508], ["O", 0.1663, 0.8359, 0.6496], ["O", 0.499, 0.4952, 0.6483], ["O", 0.5696, 0.8864, 0.9096], ["Al", 0.2465, 0.6974, 0.8428], ["Sc", 0.4582, 0.635, 0.6742], ["Al", 0.7154, 0.4824, 0.7756], ["O", 0.8191, 0.5043, 0.7002], ["O", 0.9527, 0.3416, 0.7011], ["O", 0.0247, 0.2224, 0.858], ["Al", 0.9876, 0.6642, 0.9443]]}, "definitions": "The barrier for holes is the channel's valence edge less the insulator's, and that for electrons is the insulator's conduction edge less the channel's. By our own rule, the glass's valence edge passes over one filled level for every 20 anions, which in oxides usually puts it 0.2 to 0.7 eV under the highest, and with nitrogen can put it further. Its conduction edge passes over up to as many empty levels that are spread over fewer than ten atoms.", "run_times": ["r²SCAN and HSE06 on the channel's crystal (8 atoms): 8 s on 16 vCPUs (Intel Xeon).", "melt, quench and vibrations of the glass with PET-MAD, 6 runs (120 atoms): 1,468 to 2,858 s each on 4 vCPUs (AMD EPYC, Intel Xeon).", "r²SCAN relaxation of the glass in the DFT code, 6 runs (120 atoms): 139 to 681 s each on 16 vCPUs (AMD EPYC).", "levels of the glass in the DFT code, once with HSE06 and twice with dielectric-dependent PBE0, 6 runs (120 atoms): 236 to 462 s each on 16 vCPUs (AMD EPYC, Intel Xeon).", "melt and quench of the insulator on the channel with PET-MAD, 10 runs (285 atoms): 1,368 to 2,111 s each on 16 vCPUs (AMD EPYC).", "r²SCAN relaxation of the stack in the DFT code, 10 runs (381 atoms): 144 to 505 s each on 16 vCPUs (AMD EPYC, Intel Xeon)."]}